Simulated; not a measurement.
{"material": "amorphous Al₀.₅Si₀.₅O₀.₃₉N₀.₉₁ on Si", "family": "amorphous insulators on silicon, germanium and other cubic channels", "design": {"channel": "Si", "host": "Si", "guest": "Al", "share": 0.5, "nitrogen": 0.7}, "what": "one periodic stack of amorphous Al₀.₅Si₀.₅O₀.₃₉N₀.₉₁ and Si(001), with two interfaces", "formula": "Al34N70O30Si122", "method": "A stack is periodic, with two abrupt interfaces on Si(001), and has no native oxide, interlayer, hydrogen or fixed charge. The insulator has just enough extra anions to take the electrons of the faces' cut bonds. The insulator was melted and quenched between the faces by the learned potential PET-MAD, with every mass set to 25 u, under restraints that keep the channel whole, its back bonds free of anions, the anions apart and the film unpolarised. Then r²SCAN relaxed it for up to about eight steps at one k-point, with the channel's inner planes held, and lined up the two sides by the potentials at their atoms. The insulator's edges are medians over 6 cells of the glass alone, which PET-MAD quenched and r²SCAN relaxed. They are from PBE0 with 1/ε∞ of exact exchange, in one snapshot of PET-MAD's zero-point and 300 K vibrations. The channel's edges are HSE06's at r²SCAN's lattice, with the valence edge raised as spin–orbit coupling raises r²SCAN's. The code is our DFT code, but for the channel's lattice and spin–orbit shift and the glass's ε∞, which are VASP's.", "check_against_measurements": {"summary": "This method failed its check, against internal photoemission from one group on 12 channels and photoemission from seven groups on silicon. Between channels, a change in the insulator's conduction edge over the channel's valence edge was 0.68 eV off (root mean square), where 0.5 was allowed and predicting no change gives 0.70. A change of insulator was 0.69 eV off for electrons, against 0.64, and 0.87 for holes, against 0.92. Without silica, both were about twice as far off as predicting no change. Against internal photoemission, the conduction edges of insulators other than silica lay 0.5 eV too low on silicon, on average, and 0.5 eV too high on germanium. Barriers for holes were 0.7 eV too high on average, and Al₂O₃'s and HfO₂'s on silicon 0.9 to 2.3 eV too high. Nine of the alloy channels weren't compared, SiGe among them. The channel's gap, which the barrier for electrons subtracts, is unchecked, as are the density, the permittivity and the bonds.", "properties": {}}, "caveats": ["The potential feels no long-range field, and it sets where the ions near the interface end up, and so the interface's dipole. Melting eight pairs again in r²SCAN moved their mean barriers by up to 0.7 eV, and the standard errors leave that out.", "A stack has a gap if r²SCAN gives it over 0.3 eV at its one k-point. The others are averaged in, and the mean is unsound if they are the majority.", "By our own rule, a cell is partly crystallised if its cations' strongest Bragg peak is over half a perfect crystal's. Glassy ones have 0.15 to 0.4 of it, and some lie between.", "The hybrid's gaps of these glasses can miss those of real films by about 2 eV either way. Silica's is 9.9 eV against a measured 8.9 (Afanas'ev and Stesmans, 2000)."], "against_photoemission": "This very pair wasn't compared. In the check's AlN on Si, the insulator's conduction edge over the channel's valence edge is 1.70 eV below one group's measured value, and the barrier for holes is 0.53 eV below what follows from that group's gap of the insulator. Nitrogen moves the valence edge, and this design may miss by another amount.", "this_stack": {"electron_barrier_ev": 2.176, "hole_barrier_ev": 1.614, "r2scan_gap_at_one_k_point_ev": 0.126}, "mean_of_all_stacks": {"electron_barrier_ev": 1.437, "hole_barrier_ev": 2.355, "percent_with_a_gap": 50.0}, "partly_crystallised": false, "strongest_bragg_peak_of_the_cations": 0.216, "mean_atom_of_the_channel_faces": {"bonds_to_insulator_anions": 2.0, "bonds_to_insulator_cations": 0.25, "bonds_along_the_face": 0.0, "share_with_under_four_bonds": 0.0}, "largest_force_left_ev_angstrom": 0.055, "quench_ps": 13.8, "structure_from_learned_potential": {"lattice_angstrom": [[10.88, 0.0, 0.0], [0.0, 10.88, 0.0], [0.0, 0.0, 32.478]], "sites_fractional": [["Si", 0.0087, 0.9835, 0.4125], ["Si", 0.2877, 0.2828, 0.4201], ["Si", 0.9866, 0.4963, 0.425], ["Si", 0.2786, 0.7787, 0.4248], ["Si", 0.473, 0.9753, 0.42], ["Si", 0.7958, 0.2681, 0.4234], ["Si", 0.4973, 0.4995, 0.4163], ["Si", 0.7906, 0.7844, 0.4218], ["Si", 0.1321, 0.387, 0.3821], ["Si", 0.3861, 0.133, 0.377], ["Si", 0.1387, 0.8632, 0.3743], ["Si", 0.3809, 0.6377, 0.3763], ["Si", 0.6409, 0.3743, 0.3806], ["Si", 0.8908, 0.1318, 0.3762], ["Si", 0.6262, 0.8716, 0.3801], ["Si", 0.8834, 0.633, 0.3781], ["Si", 0.011, 0.2597, 0.3358], ["Si", 0.2557, 0.0053, 0.3358], ["Si", 0.0044, 0.7493, 0.3336], ["Si", 0.252, 0.508, 0.3365], ["Si", 0.5104, 0.2566, 0.3357], ["Si", 0.7513, 0.0042, 0.3376], ["Si", 0.508, 0.7534, 0.3343], ["Si", 0.7545, 0.5055, 0.3368], ["Si", 0.125, 0.125, 0.2931], ["Si", 0.375, 0.375, 0.2931], ["Si", 0.125, 0.625, 0.2931], ["Si", 0.375, 0.875, 0.2931], ["Si", 0.625, 0.125, 0.2931], ["Si", 0.875, 0.375, 0.2931], ["Si", 0.625, 0.625, 0.2931], ["Si", 0.875, 0.875, 0.2931], ["Si", 0.0, 0.0, 0.2512], ["Si", 0.25, 0.25, 0.2512], ["Si", 0.0, 0.5, 0.2512], ["Si", 0.25, 0.75, 0.2512], ["Si", 0.5, 0.0, 0.2512], ["Si", 0.75, 0.25, 0.2512], ["Si", 0.5, 0.5, 0.2512], ["Si", 0.75, 0.75, 0.2512], ["Si", 0.125, 0.375, 0.2094], ["Si", 0.375, 0.125, 0.2094], ["Si", 0.125, 0.875, 0.2094], ["Si", 0.375, 0.625, 0.2094], ["Si", 0.625, 0.375, 0.2094], ["Si", 0.875, 0.125, 0.2094], ["Si", 0.625, 0.875, 0.2094], ["Si", 0.875, 0.625, 0.2094], ["Si", 0.0, 0.25, 0.1675], ["Si", 0.25, 0.0, 0.1675], ["Si", 0.0, 0.75, 0.1675], ["Si", 0.25, 0.5, 0.1675], ["Si", 0.5, 0.25, 0.1675], ["Si", 0.75, 0.0, 0.1675], ["Si", 0.5, 0.75, 0.1675], ["Si", 0.75, 0.5, 0.1675], ["Si", 0.125, 0.125, 0.1256], ["Si", 0.375, 0.375, 0.1256], ["Si", 0.125, 0.625, 0.1256], ["Si", 0.375, 0.875, 0.1256], ["Si", 0.625, 0.125, 0.1256], ["Si", 0.875, 0.375, 0.1256], ["Si", 0.625, 0.625, 0.1256], ["Si", 0.875, 0.875, 0.1256], ["Si", 0.9991, 0.9982, 0.0825], ["Si", 0.2502, 0.2501, 0.0814], ["Si", 0.9956, 0.5033, 0.0868], ["Si", 0.249, 0.747, 0.0831], ["Si", 0.4964, 0.0066, 0.0824], ["Si", 0.7486, 0.2538, 0.084], ["Si", 0.497, 0.5014, 0.0821], ["Si", 0.7514, 0.7517, 0.0818], ["Si", 0.1159, 0.3833, 0.045], ["Si", 0.3726, 0.1283, 0.0357], ["Si", 0.1121, 0.8574, 0.0408], ["Si", 0.3719, 0.6252, 0.0388], ["Si", 0.6218, 0.3733, 0.0409], ["Si", 0.8795, 0.1353, 0.0426], ["Si", 0.6295, 0.887, 0.0413], ["Si", 0.8868, 0.6265, 0.0418], ["Si", 0.9819, 0.2824, 0.9983], ["Si", 0.2453, 0.9728, 0.0024], ["Si", 0.0264, 0.7085, 0.9884], ["Si", 0.2163, 0.5132, 0.9998], ["Si", 0.5278, 0.235, 0.9928], ["Si", 0.7452, 0.0305, 0.9999], ["Si", 0.4744, 0.7882, 0.0032], ["Si", 0.7665, 0.492, 0.0039], ["N", 0.7439, 0.9979, 0.6087], ["Al", 0.1143, 0.5476, 0.9073], ["Al", 0.4121, 0.0591, 0.5615], ["Si", 0.2325, 0.3068, 0.6725], ["N", 0.3708, 0.9471, 0.9014], ["Si", 0.9462, 0.8817, 0.7076], ["Si", 0.1253, 0.3417, 0.7594], ["O", 0.989, 0.758, 0.6862], ["N", 0.5283, 0.9313, 0.5599], ["Si", 0.7695, 0.8582, 0.6316], ["O", 0.8659, 0.3112, 0.5343], ["O", 0.2733, 0.0423, 0.5296], ["Al", 0.4506, 0.4802, 0.6536], ["Si", 0.9716, 0.9261, 0.4839], ["N", 0.7626, 0.1929, 0.4668], ["N", 0.2435, 0.6788, 0.466], ["N", 0.8572, 0.4263, 0.6067], ["Si", 0.2058, 0.4088, 0.8461], ["O", 0.4812, 0.1801, 0.7546], ["Si", 0.3218, 0.752, 0.6463], ["N", 0.5842, 0.1094, 0.8889], ["N", 0.73, 0.5793, 0.9631], ["N", 0.6577, 0.7207, 0.7138], ["Si", 0.9762, 0.4496, 0.6427], ["N", 0.9496, 0.7541, 0.9452], ["Al", 0.0084, 0.6774, 0.6413], ["Si", 0.9562, 0.0035, 0.8488], ["Si", 0.922, 0.8024, 0.7953], ["Si", 0.5098, 0.7819, 0.578], ["Al", 0.8684, 0.353, 0.9242], ["N", 0.7658, 0.7012, 0.4663], ["N", 0.1167, 0.8685, 0.5743], ["N", 0.6538, 0.2317, 0.8164], ["Si", 0.7257, 0.3717, 0.7905], ["N", 0.3866, 0.3998, 0.4407], ["N", 0.6468, 0.2383, 0.6591], ["Si", 0.8043, 0.4287, 0.5572], ["N", 0.4923, 0.2088, 0.5117], ["O", 0.6925, 0.1091, 0.5379], ["N", 0.4765, 0.3109, 0.9496], ["Si", 0.3422, 0.7012, 0.7952], ["N", 0.8834, 0.7673, 0.6071], ["Si", 0.6805, 0.9704, 0.5622], ["N", 0.401, 0.4481, 0.5202], ["Si", 0.0466, 0.1845, 0.6413], ["N", 0.7346, 0.7423, 0.9071], ["Si", 0.2083, 0.7468, 0.5787], ["N", 0.064, 0.9603, 0.7271], ["Al", 0.3433, 0.1845, 0.7903], ["Si", 0.1157, 0.669, 0.4964], ["O", 0.7932, 0.7669, 0.8165], ["Al", 0.6917, 0.1663, 0.9245], ["Si", 0.3852, 0.8218, 0.9333], ["N", 0.1229, 0.5973, 0.9674], ["N", 0.6106, 0.9703, 0.7495], ["Al", 0.5762, 0.6072, 0.7516], ["N", 0.4175, 0.1197, 0.8359], ["Al", 0.4304, 0.0463, 0.7269], ["N", 0.5633, 0.6589, 0.5456], ["N", 0.005, 0.2315, 0.9465], ["N", 0.3486, 0.8708, 0.9831], ["O", 0.4993, 0.1764, 0.5942], ["N", 0.8174, 0.5792, 0.5366], ["O", 0.3005, 0.0439, 0.6039], ["O", 0.2553, 0.3882, 0.9768], ["N", 0.032, 0.4483, 0.7792], ["N", 0.6473, 0.1368, 0.9783], ["N", 0.8569, 0.9247, 0.8801], ["O", 0.5104, 0.3483, 0.8701], ["Si", 0.7083, 0.8617, 0.7236], ["N", 0.1161, 0.5504, 0.8438], ["Si", 0.6226, 0.6582, 0.9348], ["Al", 0.599, 0.6604, 0.666], ["Si", 0.8856, 0.6493, 0.4951], ["N", 0.3825, 0.322, 0.6547], ["N", 0.8788, 0.1026, 0.8193], ["Al", 0.9514, 0.8673, 0.5604], ["Al", 0.7422, 0.3885, 0.6453], ["N", 0.2629, 0.0684, 0.7557], ["O", 0.878, 0.4059, 0.6825], ["N", 0.4409, 0.0811, 0.6718], ["O", 0.8895, 0.3836, 0.4338], ["Al", 0.3653, 0.5586, 0.4781], ["N", 0.2636, 0.3412, 0.7986], ["Al", 0.6174, 0.1334, 0.4833], ["Al", 0.158, 0.9248, 0.7776], ["N", 0.5252, 0.7679, 0.9532], ["N", 0.7962, 0.9224, 0.6816], ["N", 0.8925, 0.8975, 0.4374], ["Si", 0.8087, 0.2171, 0.8407], ["Al", 0.7489, 0.6973, 0.5731], ["Al", 0.1636, 0.0251, 0.572], ["O", 0.8531, 0.8539, 0.7492], ["Si", 0.0921, 0.2171, 0.8987], ["Si", 0.1321, 0.0997, 0.7243], ["N", 0.5344, 0.5509, 0.9108], ["O", 0.3742, 0.633, 0.838], ["N", 0.6421, 0.4061, 0.5591], ["Al", 0.8522, 0.1623, 0.5153], ["O", 0.0066, 0.6915, 0.7788], ["Al", 0.2469, 0.0459, 0.4745], ["Si", 0.56, 0.3984, 0.9155], ["O", 0.1759, 0.6438, 0.5428], ["Al", 0.2299, 0.0312, 0.9095], ["N", 0.5703, 0.895, 0.8447], ["N", 0.3608, 0.766, 0.5934], ["Al", 0.7659, 0.1014, 0.6531], ["Si", 0.5087, 0.5011, 0.5569], ["Si", 0.4922, 0.2083, 0.6464], ["Al", 0.6409, 0.1455, 0.7663], ["Al", 0.7235, 0.8389, 0.8589], ["Si", 0.3046, 0.0218, 0.6546], ["Al", 0.9765, 0.4374, 0.8395], ["N", 0.0654, 0.0601, 0.8889], ["O", 0.8286, 0.2083, 0.893], ["O", 0.8685, 0.3827, 0.9829], ["N", 0.089, 0.0014, 0.4587], ["N", 0.272, 0.4513, 0.8938], ["N", 0.4806, 0.7263, 0.773], ["N", 0.2474, 0.6029, 0.7684], ["Al", 0.5479, 0.8617, 0.7917], ["Si", 0.3908, 0.3128, 0.4908], ["Al", 0.3301, 0.4624, 0.7518], ["N", 0.5176, 0.5976, 0.4568], ["N", 0.0966, 0.3376, 0.6438], ["Si", 0.8443, 0.857, 0.9262], ["O", 0.7537, 0.8467, 0.5448], ["Al", 0.8551, 0.6214, 0.9253], ["O", 0.0599, 0.122, 0.5967], ["N", 0.913, 0.1637, 0.6675], ["N", 0.6371, 0.7571, 0.6181], ["Al", 0.6275, 0.6529, 0.4919], ["N", 0.9896, 0.7742, 0.5073], ["N", 0.0254, 0.9033, 0.815], ["N", 0.4824, 0.473, 0.7304], ["N", 0.3403, 0.918, 0.442], ["N", 0.8295, 0.3689, 0.8287], ["O", 0.6793, 0.506, 0.7784], ["N", 0.3005, 0.8793, 0.6725], ["N", 0.0087, 0.5691, 0.4729], ["O", 0.4207, 0.6488, 0.6649], ["O", 0.5641, 0.011, 0.4573], ["Si", 0.4825, 0.0033, 0.8683], ["N", 0.9308, 0.0122, 0.5255], ["Al", 0.589, 0.2496, 0.5557], ["N", 0.7342, 0.2842, 0.7427], ["N", 0.0429, 0.2187, 0.7421], ["O", 0.2401, 0.198, 0.9141], ["Al", 0.3818, 0.5872, 0.8874], ["O", 0.6985, 0.3463, 0.9253], ["N", 0.8424, 0.9837, 0.9597], ["Al", 0.6079, 0.3775, 0.7112], ["N", 0.0836, 0.3133, 0.8603], ["O", 0.444, 0.5087, 0.6005], ["Al", 0.3189, 0.3332, 0.9325], ["Si", 0.1059, 0.583, 0.79], ["N", 0.186, 0.1357, 0.6725], ["N", 0.2763, 0.2169, 0.4683], ["O", 0.1793, 0.6893, 0.6278], ["Si", 0.5372, 0.2107, 0.8523], ["Al", 0.9924, 0.0542, 0.9441], ["O", 0.1547, 0.0092, 0.9606], ["N", 0.2255, 0.3721, 0.7194], ["O", 0.2748, 0.8353, 0.7978], ["N", 0.6227, 0.4897, 0.6644], ["N", 0.9425, 0.4933, 0.9027], ["Al", 0.8977, 0.2685, 0.7147], ["O", 0.3099, 0.7058, 0.9158]]}, "structure_after_r2scan": {"lattice_angstrom": [[10.88, 0.0, 0.0], [0.0, 10.88, 0.0], [0.0, 0.0, 32.478]], "sites_fractional": [["Si", 0.0029, 0.9772, 0.4138], ["Si", 0.2798, 0.2771, 0.4209], ["Si", 0.9801, 0.4891, 0.425], ["Si", 0.2727, 0.7726, 0.4264], ["Si", 0.4686, 0.9693, 0.4214], ["Si", 0.7922, 0.2599, 0.4236], ["Si", 0.4913, 0.4929, 0.4186], ["Si", 0.7834, 0.7774, 0.4219], ["Si", 0.1282, 0.3834, 0.3817], ["Si", 0.3822, 0.1287, 0.378], ["Si", 0.1362, 0.8589, 0.3747], ["Si", 0.3778, 0.6339, 0.3773], ["Si", 0.6359, 0.3701, 0.3811], ["Si", 0.8886, 0.1265, 0.3757], ["Si", 0.6227, 0.869, 0.3798], ["Si", 0.8796, 0.6285, 0.3779], ["Si", 0.0077, 0.2572, 0.3359], ["Si", 0.2529, 0.0023, 0.3363], ["Si", 0.0015, 0.7468, 0.3342], ["Si", 0.2499, 0.5058, 0.337], ["Si", 0.5062, 0.2528, 0.3364], ["Si", 0.749, 0.001, 0.3376], ["Si", 0.504, 0.7506, 0.3349], ["Si", 0.751, 0.5016, 0.3372], ["Si", 0.125, 0.125, 0.2931], ["Si", 0.375, 0.375, 0.2931], ["Si", 0.125, 0.625, 0.2931], ["Si", 0.375, 0.875, 0.2931], ["Si", 0.625, 0.125, 0.2931], ["Si", 0.875, 0.375, 0.2931], ["Si", 0.625, 0.625, 0.2931], ["Si", 0.875, 0.875, 0.2931], ["Si", 0.0, 0.0, 0.2512], ["Si", 0.25, 0.25, 0.2512], ["Si", 0.0, 0.5, 0.2512], ["Si", 0.25, 0.75, 0.2512], ["Si", 0.5, 0.0, 0.2512], ["Si", 0.75, 0.25, 0.2512], ["Si", 0.5, 0.5, 0.2512], ["Si", 0.75, 0.75, 0.2512], ["Si", 0.125, 0.375, 0.2094], ["Si", 0.375, 0.125, 0.2094], ["Si", 0.125, 0.875, 0.2094], ["Si", 0.375, 0.625, 0.2094], ["Si", 0.625, 0.375, 0.2094], ["Si", 0.875, 0.125, 0.2094], ["Si", 0.625, 0.875, 0.2094], ["Si", 0.875, 0.625, 0.2094], ["Si", 0.0, 0.25, 0.1675], ["Si", 0.25, 0.0, 0.1675], ["Si", 0.0, 0.75, 0.1675], ["Si", 0.25, 0.5, 0.1675], ["Si", 0.5, 0.25, 0.1675], ["Si", 0.75, 0.0, 0.1675], ["Si", 0.5, 0.75, 0.1675], ["Si", 0.75, 0.5, 0.1675], ["Si", 0.125, 0.125, 0.1256], ["Si", 0.375, 0.375, 0.1256], ["Si", 0.125, 0.625, 0.1256], ["Si", 0.375, 0.875, 0.1256], ["Si", 0.625, 0.125, 0.1256], ["Si", 0.875, 0.375, 0.1256], ["Si", 0.625, 0.625, 0.1256], ["Si", 0.875, 0.875, 0.1256], ["Si", 0.9986, 0.9972, 0.0829], ["Si", 0.2481, 0.2511, 0.0818], ["Si", 0.9931, 0.5048, 0.087], ["Si", 0.2478, 0.747, 0.0832], ["Si", 0.4945, 0.0071, 0.0823], ["Si", 0.7475, 0.2543, 0.0841], ["Si", 0.4951, 0.5018, 0.0824], ["Si", 0.7497, 0.7526, 0.082], ["Si", 0.1104, 0.3805, 0.0455], ["Si", 0.3676, 0.1276, 0.0355], ["Si", 0.1067, 0.8536, 0.0408], ["Si", 0.367, 0.6219, 0.0385], ["Si", 0.6157, 0.3705, 0.0411], ["Si", 0.8762, 0.1312, 0.0428], ["Si", 0.6257, 0.8855, 0.0411], ["Si", 0.881, 0.6247, 0.0416], ["Si", 0.9747, 0.2801, 0.9988], ["Si", 0.2402, 0.9707, 0.0036], ["Si", 0.0198, 0.7031, 0.9883], ["Si", 0.2105, 0.5084, 0.0002], ["Si", 0.5223, 0.2323, 0.993], ["Si", 0.7409, 0.0277, 0.9999], ["Si", 0.4691, 0.7852, 0.004], ["Si", 0.7594, 0.4886, 0.0049], ["N", 0.7367, 0.9804, 0.6062], ["Al", 0.1022, 0.5409, 0.9075], ["Al", 0.3959, 0.0325, 0.5658], ["Si", 0.2188, 0.2969, 0.6722], ["N", 0.3617, 0.9448, 0.9025], ["Si", 0.9321, 0.873, 0.7072], ["Si", 0.1085, 0.3349, 0.7585], ["O", 0.9757, 0.7493, 0.6861], ["N", 0.517, 0.9145, 0.5605], ["Si", 0.7572, 0.8435, 0.631], ["O", 0.8475, 0.2969, 0.5353], ["O", 0.2646, 0.0306, 0.5308], ["Al", 0.4381, 0.4665, 0.6588], ["Si", 0.9626, 0.9156, 0.4846], ["N", 0.7625, 0.1774, 0.4655], ["N", 0.2375, 0.6742, 0.4678], ["N", 0.8406, 0.421, 0.6061], ["Si", 0.1943, 0.4028, 0.846], ["O", 0.4663, 0.171, 0.7549], ["Si", 0.3077, 0.7413, 0.6473], ["N", 0.5744, 0.1075, 0.8884], ["N", 0.7211, 0.5762, 0.9642], ["N", 0.6406, 0.7135, 0.7137], ["Si", 0.9603, 0.4377, 0.6423], ["N", 0.9429, 0.7472, 0.9449], ["Al", 0.9945, 0.6653, 0.6418], ["Si", 0.9459, 0.9974, 0.8497], ["Si", 0.9066, 0.7971, 0.7955], ["Si", 0.4975, 0.7665, 0.579], ["Al", 0.8592, 0.3489, 0.925], ["N", 0.7584, 0.6889, 0.4646], ["N", 0.1015, 0.8552, 0.5745], ["N", 0.6438, 0.2227, 0.8149], ["Si", 0.7183, 0.3548, 0.7886], ["N", 0.3778, 0.3944, 0.4406], ["N", 0.6372, 0.2194, 0.6502], ["Si", 0.7852, 0.4154, 0.5572], ["N", 0.4953, 0.2138, 0.5058], ["O", 0.6791, 0.094, 0.5366], ["N", 0.4704, 0.304, 0.9486], ["Si", 0.3259, 0.6958, 0.7964], ["N", 0.8701, 0.7504, 0.6068], ["Si", 0.6691, 0.9542, 0.5604], ["N", 0.3858, 0.4396, 0.5221], ["Si", 0.0345, 0.1729, 0.6408], ["N", 0.7254, 0.7372, 0.9078], ["Si", 0.1944, 0.7348, 0.5798], ["N", 0.049, 0.9518, 0.7274], ["Al", 0.3291, 0.1777, 0.7902], ["Si", 0.1072, 0.6597, 0.4971], ["O", 0.7766, 0.7624, 0.8163], ["Al", 0.6784, 0.168, 0.9245], ["Si", 0.3783, 0.8193, 0.9344], ["N", 0.1152, 0.5904, 0.9678], ["N", 0.5976, 0.9623, 0.7494], ["Al", 0.5525, 0.6091, 0.7502], ["N", 0.4055, 0.1165, 0.8363], ["Al", 0.4161, 0.0393, 0.7266], ["N", 0.5513, 0.6432, 0.5478], ["N", 0.9962, 0.229, 0.9469], ["N", 0.344, 0.869, 0.9844], ["O", 0.4748, 0.1619, 0.5912], ["N", 0.7926, 0.5654, 0.5327], ["O", 0.2823, 0.0242, 0.6055], ["O", 0.2544, 0.3851, 0.9773], ["N", 0.0178, 0.4415, 0.7795], ["N", 0.6434, 0.1352, 0.9785], ["N", 0.8464, 0.9187, 0.8805], ["O", 0.5057, 0.3459, 0.8689], ["Si", 0.6942, 0.8538, 0.7231], ["N", 0.1031, 0.5435, 0.8441], ["Si", 0.6138, 0.6537, 0.9354], ["Al", 0.586, 0.6501, 0.6656], ["Si", 0.8767, 0.6382, 0.4939], ["N", 0.3697, 0.308, 0.6555], ["N", 0.8719, 0.0992, 0.8206], ["Al", 0.936, 0.8524, 0.5608], ["Al", 0.723, 0.3723, 0.6438], ["N", 0.248, 0.0606, 0.7557], ["O", 0.8625, 0.3902, 0.6812], ["N", 0.4281, 0.0675, 0.6711], ["O", 0.8818, 0.378, 0.4335], ["Al", 0.3605, 0.5547, 0.4811], ["N", 0.25, 0.3356, 0.7979], ["Al", 0.6135, 0.1249, 0.4816], ["Al", 0.1433, 0.9171, 0.7779], ["N", 0.5182, 0.7643, 0.9538], ["N", 0.7823, 0.9095, 0.6806], ["N", 0.8863, 0.8904, 0.4371], ["Si", 0.7979, 0.2114, 0.8415], ["Al", 0.7329, 0.6806, 0.5734], ["Al", 0.1489, 0.0117, 0.572], ["O", 0.8386, 0.8459, 0.7489], ["Si", 0.0818, 0.2121, 0.899], ["Si", 0.1171, 0.0911, 0.7242], ["N", 0.5244, 0.5475, 0.911], ["O", 0.3582, 0.6251, 0.8387], ["N", 0.6253, 0.3928, 0.561], ["Al", 0.8411, 0.148, 0.5159], ["O", 0.9891, 0.6836, 0.7797], ["Al", 0.2394, 0.0401, 0.4757], ["Si", 0.5513, 0.3956, 0.915], ["O", 0.1618, 0.6316, 0.5439], ["Al", 0.2207, 0.028, 0.9105], ["N", 0.5589, 0.8909, 0.8458], ["N", 0.347, 0.7556, 0.5943], ["Al", 0.7539, 0.0905, 0.6485], ["Si", 0.4932, 0.4884, 0.5599], ["Si", 0.4792, 0.1953, 0.6449], ["Al", 0.6261, 0.1361, 0.7646], ["Al", 0.7123, 0.8337, 0.8598], ["Si", 0.289, 0.0086, 0.656], ["Al", 0.9637, 0.4313, 0.8399], ["N", 0.0559, 0.0545, 0.8901], ["O", 0.8169, 0.2058, 0.8935], ["O", 0.8606, 0.3798, 0.9839], ["N", 0.0818, 0.9923, 0.4602], ["N", 0.2613, 0.4457, 0.8938], ["N", 0.4655, 0.7234, 0.7755], ["N", 0.2316, 0.5988, 0.7689], ["Al", 0.536, 0.8583, 0.793], ["Si", 0.3834, 0.3091, 0.4903], ["Al", 0.3114, 0.4575, 0.7513], ["N", 0.5151, 0.5848, 0.46], ["N", 0.0817, 0.3261, 0.6435], ["Si", 0.8372, 0.8508, 0.9267], ["O", 0.7407, 0.8284, 0.5438], ["Al", 0.8457, 0.6164, 0.9258], ["O", 0.0486, 0.1121, 0.596], ["N", 0.9007, 0.1475, 0.666], ["N", 0.6248, 0.745, 0.6184], ["Al", 0.6314, 0.6292, 0.4956], ["N", 0.9791, 0.7627, 0.5071], ["N", 0.0112, 0.8964, 0.8152], ["N", 0.4601, 0.475, 0.7276], ["N", 0.3347, 0.9121, 0.4423], ["N", 0.8157, 0.3643, 0.8282], ["O", 0.6623, 0.4818, 0.7686], ["N", 0.282, 0.8668, 0.6741], ["N", 0.0032, 0.5586, 0.473], ["O", 0.4092, 0.6415, 0.6656], ["O", 0.5612, 0.9955, 0.4589], ["Si", 0.4718, 0.0008, 0.8689], ["N", 0.9179, 0.998, 0.5261], ["Al", 0.5731, 0.2353, 0.5546], ["N", 0.7226, 0.2693, 0.7408], ["N", 0.0277, 0.2109, 0.7412], ["O", 0.2302, 0.1946, 0.9143], ["Al", 0.37, 0.5835, 0.8885], ["O", 0.69, 0.3464, 0.9255], ["N", 0.8391, 0.9748, 0.9612], ["Al", 0.6091, 0.3993, 0.7187], ["N", 0.0722, 0.3076, 0.8603], ["O", 0.4331, 0.4949, 0.6042], ["Al", 0.3112, 0.3281, 0.9325], ["Si", 0.0905, 0.5767, 0.7904], ["N", 0.1723, 0.1254, 0.6727], ["N", 0.268, 0.2104, 0.4688], ["O", 0.1656, 0.6774, 0.6285], ["Si", 0.5272, 0.2072, 0.8515], ["Al", 0.9866, 0.0502, 0.946], ["O", 0.1494, 0.0078, 0.962], ["N", 0.2084, 0.367, 0.7185], ["O", 0.2592, 0.8297, 0.7995], ["N", 0.6138, 0.4796, 0.6665], ["N", 0.9314, 0.4878, 0.9026], ["Al", 0.8831, 0.2526, 0.7124], ["O", 0.3026, 0.7034, 0.917]]}, "definitions": "The barrier for holes is the channel's valence edge less the insulator's, and that for electrons is the insulator's conduction edge less the channel's. By our own rule, the glass's valence edge passes over one filled level for every 20 anions, which in oxides usually puts it 0.2 to 0.7 eV under the highest, and with nitrogen can put it further. Its conduction edge passes over up to as many empty levels that are spread over fewer than ten atoms.", "run_times": ["r²SCAN and HSE06 on the channel's crystal in our DFT code (8 atoms): 26 s on 16 vCPUs (Intel Xeon).", "melt, quench and vibrations of the glass with PET-MAD, 6 runs (133 atoms): 2,702 to 4,675 s each on 4 vCPUs (AMD EPYC).", "r²SCAN relaxation of the glass in our DFT code, 6 runs (133 atoms): 99 to 335 s each on 16 vCPUs (AMD EPYC, Intel Xeon).", "levels of the glass in our DFT code, once with HSE06 and twice with dielectric-dependent PBE0, 6 runs (133 atoms): 157 to 650 s each on 16 vCPUs (AMD EPYC, Intel Xeon).", "melt and quench of the insulator on the channel with PET-MAD, 10 runs (256 atoms): 1,063 to 1,541 s each on 16 vCPUs (AMD EPYC, Intel Xeon).", "r²SCAN relaxation of the stack in our DFT code, 10 runs (256 atoms): 133 to 268 s each on 16 vCPUs (Intel Xeon)."]}